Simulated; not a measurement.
{"formula": "Lu2Mo3O12", "space_group": "Pbcn", "property": "electric field gradients and quadrupole couplings", "method": {"name": "r²SCAN", "program": "dft", "known_error": "In our tests on 74 crystals, 83 quadrupole couplings of various elements lay typically 10% from the measured ones, and within 25% four times in five, though small ones can be far off."}, "notes": ["The gradients are for atoms at rest. Vzz is the tensor's principal value of largest size. A coupling is the size of eQVzz/h, for the isotope's tabulated quadrupole moment Q (Stone, IAEA, INDC(NDS)-0833, 2021). A site's number counts its element's sites in the structure's order.", "Spin–orbit coupling is left out, which can move the gradients at and beside Lu. In our tests it moved some heavy elements' by next to nothing, and Bi's in Bi₂Se₃ by over half.", "The remaining notes are on the crystal's structure and ground state.", "In a wide-gap oxide of Ti, V, Nb, Ta, Mo or W, the gap in r²SCAN is typically 0 to 15% below the measured edge of absorption, by our tests."], "structure": {"cell": {"a": 13.753, "b": 9.877, "c": 9.982}, "sites": [["Lu", "8d", 0.1183, 0.2492, 0.0338], ["Mo", "4c", 0, 0.974, 0.25], ["Mo", "8d", 0.1439, 0.3939, 0.383], ["O", "8d", 0.0312, 0.3221, 0.4268], ["O", "8d", 0.0602, 0.1286, 0.8682], ["O", "8d", 0.0858, 0.0778, 0.1684], ["O", "8d", 0.1399, 0.4298, 0.9102], ["O", "8d", 0.1668, 0.3616, 0.2122], ["O", "8d", 0.2364, 0.3216, 0.4826]], "relaxed_in": "r²SCAN", "starting_structure": "a calculated one from the Materials Project"}, "values": {"sites": {"Lu": {"Vzz_1e21_V_per_m2": 3.3, "asymmetry": 0.3, "isotope": "175Lu", "quadrupole_coupling_size_MHz": 278, "highest_NQR_line_MHz": 59.1}, "Mo1": {"Vzz_1e21_V_per_m2": 0.97, "asymmetry": 0.18, "isotope": "95Mo", "quadrupole_coupling_size_MHz": 0.518, "highest_NQR_line_MHz": 0.154}, "Mo2": {"Vzz_1e21_V_per_m2": 1.1, "asymmetry": 0.43, "isotope": "95Mo", "quadrupole_coupling_size_MHz": 0.587, "highest_NQR_line_MHz": 0.17}, "O1": {"Vzz_1e21_V_per_m2": 2.49, "asymmetry": 0.06, "Vzz_axis": "towards a neighbouring Mo", "isotope": "17O", "quadrupole_coupling_size_MHz": 1.54, "highest_NQR_line_MHz": 0.463}, "O2": {"Vzz_1e21_V_per_m2": 2.63, "asymmetry": 0.04, "Vzz_axis": "towards a neighbouring Mo", "isotope": "17O", "quadrupole_coupling_size_MHz": 1.63, "highest_NQR_line_MHz": 0.489}, "O3": {"Vzz_1e21_V_per_m2": 2.41, "asymmetry": 0.06, "Vzz_axis": "towards a neighbouring Mo", "isotope": "17O", "quadrupole_coupling_size_MHz": 1.49, "highest_NQR_line_MHz": 0.448}, "O4": {"Vzz_1e21_V_per_m2": 2.54, "asymmetry": 0.04, "Vzz_axis": "towards a neighbouring Mo", "isotope": "17O", "quadrupole_coupling_size_MHz": 1.57, "highest_NQR_line_MHz": 0.471}, "O5": {"Vzz_1e21_V_per_m2": 2.4, "asymmetry": 0.11, "Vzz_axis": "towards a neighbouring Mo", "isotope": "17O", "quadrupole_coupling_size_MHz": 1.49, "highest_NQR_line_MHz": 0.445}, "O6": {"Vzz_1e21_V_per_m2": 2.56, "asymmetry": 0.09, "Vzz_axis": "towards a neighbouring Mo", "isotope": "17O", "quadrupole_coupling_size_MHz": 1.59, "highest_NQR_line_MHz": 0.475}}}, "ground_state": {"method": "r²SCAN", "program": "dft", "energy_above_hull_meV_per_atom": 0, "magnetic_order": "none"}, "notes_on_the_results": {"notes": ["By Löwdin's projections, O2's p orbital along the axis of Vzz holds 1.54 electrons, and the two across it 1.65 each on average; O4's p orbital along the axis of Vzz holds 1.54 electrons, and the two across it 1.65 each on average; O6's p orbital along the axis of Vzz holds 1.54 electrons, and the two across it 1.65 each on average. These counts move charge from anions to cations, so they compare only between sites with like neighbours, and to about 0.03 electron. In our tests an imbalance of under 0.2 electron followed the gradient poorly."]}, "run_times": {"this_property": ["r²SCAN single point with electric field gradients (68 atoms, 36 k-points): 51 s on 16 vCPUs (AMD EPYC).", "r²SCAN single point (68 atoms, 36 k-points): 96 s on 16 vCPUs (AMD EPYC).", "Together these used 39 vCPU-minutes."]}}